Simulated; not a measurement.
{"formula": "VW2Se2S4", "space_group": "P3m1", "property": "band gap", "method": {"name": "HSE06, without phonons or spin–orbit coupling, but for the values that name the coupling", "program": "dft", "known_error": "In our tests on 44 magnetic insulators of 3d metals, HSE06 missed the measured gap, mostly an edge of absorption, by 0.7 eV on average, and was usually too wide."}, "notes": ["The least direct gap is taken within one spin.", "HSE06 can open a false gap in a magnetic chalcogenide, pnictide or intermetallic compound of V, Cr, Fe, Co or Ni that is really a metal, or make a real gap far too wide: in one of our tests three times the measured one.", "That is with the moments along c, and is only an estimate, since a magnet's band edges may be other states in the two methods.", "The remaining notes are on the crystal's structure and ground state.", "r²SCAN+rVV10 can choose the wrong magnetic order, or give one to a crystal that really has none."], "caution": "The crystal's structure or ground state is in some doubt; see the notes after the results.", "structure": {"cell": {"a": 3.212, "c": 19.498}, "sites": [["V", "1a", 0, 0, 0], ["W", "1a", 0, 0, 0.3546], ["W", "1b", "1/3", "2/3", 0.6732], ["Se", "1b", "1/3", "2/3", 0.0828], ["Se", "1b", "1/3", "2/3", 0.9172], ["S", "1a", 0, 0, 0.5938], ["S", "1a", 0, 0, 0.7527], ["S", "1b", "1/3", "2/3", 0.2752], ["S", "1b", "1/3", "2/3", 0.434]], "relaxed_in": "r²SCAN+rVV10", "starting_structure": "a calculated one from the Alexandria database"}, "values": {"band_gap_eV": 0.7, "gap_type": "between opposite spins", "valence_top_at": "A", "conduction_bottom_at": "M", "least_direct_gap_eV": 1.39, "least_direct_gap_at": "H", "band_gap_with_spin_orbit_eV": 0.7}, "ground_state": {"method": "r²SCAN+rVV10", "program": "dft", "energy_above_hull_meV_per_atom": 25, "band_gap_eV": 0.1, "band_gap_with_spin_orbit_eV": 0.09, "magnetic_order": "ferromagnetic", "kind_of_order_is_decided_in_this_method": false}, "notes_on_the_results": {"notes": ["The valence top is in the majority spin, and the conduction bottom in the other.", "Spin–orbit coupling doesn't change the gap in r²SCAN+rVV10 on this structure, and so is taken not to change HSE06's.", "The remaining notes are on the crystal's structure and ground state.", "The magnetic order is undecided, since the lowest states are too close to rank with confidence.", "The V ions lie on a symmetry axis and, by a rough count from the net moment, may have their d level partly filled, and no run started from a Jahn–Teller distortion that alternates from ion to ion. So r²SCAN+rVV10 could have missed a gap that needs such a distortion, or an order of the orbitals or charges.", "Calculated moments can open a gap as narrow as this crystal's in one that is really a metal, as r²SCAN's do in TaSe₂, though a real gap may also be wider."]}, "run_times": {"this_property": ["HSE06 single point with band energies (9 atoms, 98 k-points, bands at 5 k-points, spin-polarised): 1.8 min on 16 vCPUs (AMD EPYC).", "PBEsol+U single point (9 atoms, 25 k-points, spin-polarised): 9 s on 4 vCPUs (AMD EPYC).", "HSE06 single point (9 atoms, 98 k-points, spin-polarised): 84 s on 16 vCPUs (AMD EPYC).", "Together these used 51 vCPU-minutes."]}}